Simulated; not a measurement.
{"formula": "VMo2Si6", "space_group": "C222", "property": "phonon-limited electrical resistivity", "method": {"name": "An attempt at harmonic phonons and their coupling to the electrons by linear response in r²SCAN, without spin–orbit coupling, and then at the Boltzmann equation, whose result our own script scales to the converged plasma energy", "program": "dft", "known_error": "In our tests it gave 0.35 to 1.6 times the measured resistivities of 37 compounds, and typically 0.85 times."}, "notes": ["The DFT code relaxed the crystal again in r²SCAN, where its volume is the same. Linear response gave its harmonic phonons and their coupling to the electrons, on a mesh that stands for a supercell 11 Å wide. The electrons' smearing of 0.4 eV, with which the phonons were calculated, can hide a weak charge-density wave. For the sums over the Fermi surface, the phonons and their coupling were interpolated onto a much denser mesh."], "caution": "Some of these results are doubtful; see the notes after them.", "structure": {"cell": {"a": 4.579, "b": 7.955, "c": 6.448}, "sites": [["V", "2a", 0, 0, 0], ["Mo", "4k", 0.25, 0.25, 0.6662], ["Si", "4g", 0, 0.3389, 0], ["Si", "8l", 0.2473, 0.4194, 0.3286]], "relaxed_in": "r²SCAN", "starting_structure": "a calculated one from the Alexandria database"}, "values": {"resistivity_300K_microohm_cm": null}, "ground_state": {"method": "r²SCAN", "program": "dft", "energy_above_hull_meV_per_atom": 20, "magnetic_order": "antiferromagnetic", "kind_of_order_is_decided_in_this_method": false}, "notes_on_the_results": {"notes": ["No value is given. The ground state has moments, which a run in PBEsol didn't keep, and this calculation is of the crystal without them.", "The run's numbers follow all the same. They may be far off.", "By the Boltzmann equation, phonons give a perfect crystal 37.0 μΩ cm at 300 K, as the inverse of its mean conductivity. It is 83.0 along a, 71.0 along b and 18.2 along c.", "Carriers, in r²SCAN: a plasma energy of 2.57 eV, 0.26 states per eV per atom at the Fermi level, and a root mean square speed of 0.36 × 10⁶ m/s. The plasma energy is a root mean square over directions. It is 1.72 along a, 1.78 along b and 3.69 along c.", "Scattering: λ = 0.22, and λ_tr = 0.23 with each collision counted by how much it turns the current. Half of λ_tr comes from phonons under 30.0 meV. The lifetime, by Drude's formula, is 20.1 fs.", "In μΩ cm, the resistivity is 1207 λ_tr over the square of the plasma energy in eV, times 0.87 for how fully 300 K excites the phonons, and times 1.01 for the rest: the current favours the states that scatter least, and the bands change within kT of the Fermi level. With only the temperature and the phonons' excitation changed, as in Ziman's formula, it rises by 0.421% per K at 300 K, and falls to 2.71 μΩ cm at 77 K, where that formula errs high. Half of the resistivity at 77 K comes from phonons under 23.1 meV.", "The mean free path, weighted by the current, is 8.17 nm. A square wire 8 nm wide along c, the best of three directions at right angles, would have 30.5 μΩ cm, if its walls scatter every electron diffusely. Wires in other directions may differ: in our two tests on cubic metals, they gave up to 7% more in NiAl, and about twice as much in ReO₃.", "By Drude's formula, the resistivity is scaled from the plasma energy on the Fermi surface's mesh to the converged one. The mean free path isn't scaled, and its change with the mesh isn't given. With an eighth of the points on the mesh for the Fermi surface, the resistivity comes out within 1%, and the wire's differs by under 1%. The full mesh's density of states is within 3% of the converged one. The phonons' own mesh wasn't refined. At q = (0, 0, 0.5), q = (0, 1, 0.5) and q = (0.5, 0.5, 0.5) in the reciprocal axes of the cell that is given, where a distortion would double the primitive cell, the phonons are merely interpolated, so an instability there could be missed.", "The remaining notes are on the crystal's structure and ground state.", "The magnetic order is undecided, since the lowest states are too close to rank with confidence. Only some starts reach its moments, and DFT often gives such a metal moments that the real one lacks, so this one's may not be real."]}, "run_times": {"this_property": ["r²SCAN single point, 2 runs (9 atoms): 5 s (90 k-points) and 14 s (768 k-points) on 4 vCPUs (AMD EPYC).", "r²SCAN relaxation (9 atoms, 320 k-points, 3 steps): 5 s on 16 vCPUs (Intel Xeon).", "r²SCAN DFPT electron–phonon coupling with its ground state, Boltzmann resistivity and Eliashberg equations (9 atoms, 432 k-points, 16-point q-mesh, 8,192-point fine k- and q-mesh): 37 min on 60 vCPUs (Intel Xeon).", "Together these used 37 vCPU-hours."]}}